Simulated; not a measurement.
{"formula": "MoSi2", "space_group": "P6_222", "property": "a dopant's or impurity's charge states, levels and formation energy", "of": {"defect": "interstitial Fe"}, "series": ["Guests between the atoms in MoSi2 (P6_222)", "Fe between the atoms in different crystals"], "results": {"r²SCAN": {"method": {"name": "r²SCAN supercell at one k-point, searched from several starting structures in PBEsol, corrected for its size, and set against HSE06's band edges, with the energies of the states that are stable or nearly so from a larger supercell of 162 atoms at four k-points", "program": "VASP 6.6.1 for the supercells and the alignment of the band edges, and our DFT code for the host's permittivities, gap in HSE06 and competing phases, with our own scripts for the search, the relaxations and the size correction", "known_error": "As it's run here, against 10 measured levels of interstitials (all in Si or Ge), this method was 0.08 eV off on average, or 7% of the gap (18% at worst), where guessing mid-gap is 27% off. Any that it didn't find in the gap (2) count as at its edge. That passed our mark. For impurities of all sorts it missed our pass mark in Ge, since it lacked over a fifth of the levels and it often mistook the change from one guest to another: 29 levels were 24% of the gap off on average, and mostly too high. The tests of the method as it's run here weren't blind: the calculation, and our rules for which values count, were refined after results on those cases had been seen, though nothing was fitted to them. Formation energies were checked only for 8 interstitial 3d metals in Si, and were 0.43 eV (16%) from measured ones on average, and mostly too low.", "formation_energies": "They are VASP's, all lowered by 0.03 eV, which is our DFT code's difference from it on single points at a charge of −2, each with its own elements. That is because VASP's PAW files here are lighter."}, "values": {"host_band_gap_in_HSE06_eV": 0.54, "stable_charges": [0, -1, -2], "further_charges_may_be_stable": true, "transition_levels": [{"charges": "0/-1", "above_valence_band_eV": null, "below_conduction_band_eV": null}, {"charges": "-1/-2", "above_valence_band_eV": 0.1, "below_conduction_band_eV": 0.43}], "formation_energy_with_fermi_level_at_valence_band_top_eV": {"0": null, "-1": 3.98, "-2": 4.09}, "formation_energy_with_fermi_level_in_mid_gap_eV": 3.55, "growth_for_these_energies": {"favours_the_defect": "most", "chemical_potentials_from_elements_at_0_K_eV": {"Fe": -0.13}, "in_equilibrium_with": ["solid Fe₃Si from our own calculations", "solid Mo₅Si₃ from the Materials Project"]}, "unpaired_electrons": {"-1": 1, "-2": 0}}, "bader_charges": {"method": "Bader's partition of r²SCAN's density in our DFT code, on VASP's structures and spins, in units of e. They are usually much smaller than formal charges.", "doubt": "For this defect, or for many in silicon, our DFT code warned of the partition, or left some electrons in basins without a nucleus. So all these charges may be far off.", "by_the_cell's_charge": {"−1": {"guest": -2.25, "nearest_neighbours": [{"element": "Si", "count": 4, "mean_charge": 0.45, "in_the_perfect_crystal": -0.09}]}, "−2": {"guest": -2.35, "nearest_neighbours": [{"element": "Si", "count": 4, "mean_charge": 0.46, "in_the_perfect_crystal": -0.09}]}}}, "second_code": {"method": "Our DFT code repeated the stable states in r²SCAN as single points on VASP's structures and spins, with its own PAW files and its own energies of the elements. It then searched each for a lower electronic state, with the spin free and the atoms held. The structures, the band edges, any change in a larger supercell and any hydrogen-like estimate are taken from the first calculation, so those aren't checked.", "levels_above_valence_band": {"(−1/−2)": {"VASP_eV": 0.1, "dft_eV": 0.1, "difference_as_percent_of_the_gap": -0.6}}, "formation_energy_from_the_elements_in_mid_gap": {"VASP_eV": 3.45, "dft_eV": 3.42, "difference_as_percent": -1.0}, "search_by_charge": {"−1": "It found no state more than 0.05 eV lower.", "−2": "It found no state more than 0.05 eV lower."}}}, "HSE06": {"method": {"name": "HSE06 supercell at one k-point, with the atoms relaxed from where r²SCAN left them after a search in PBEsol, and also from where the other hybrid did, and corrected for its size, with r²SCAN's changes of energy in a larger supercell of 162 atoms at four k-points", "program": "Our DFT code, after the semilocal runs in VASP 6.6.1, with our own scripts for the search, the relaxations and the size correction", "known_error": "As it's run here, against 9 measured levels of interstitials (all in Si or Ge), this method was 0.13 eV off on average, or 12% of the gap (28% at worst), where guessing mid-gap is 26% off. Any that it didn't find in the gap (2) count as at its edge. That missed our pass mark, since it lacked over a fifth of the levels. It gave no value for 1 more. For impurities of all sorts it missed our pass mark in Ge, since it lacked over a fifth of the levels and it often mistook the change from one guest to another: 30 levels were 24% of the gap off on average, and mostly too high. The tests of the method as it's run here weren't blind: the calculation, and our rules for which values count, were refined after results on those cases had been seen, though nothing was fitted to them."}, "values": {"host_band_gap_eV": 0.54, "stable_charges": [0, -1, -2], "further_charges_may_be_stable": true, "transition_levels": [{"charges": "0/-1", "above_valence_band_eV": null, "below_conduction_band_eV": null}, {"charges": "-1/-2", "above_valence_band_eV": 0.22, "below_conduction_band_eV": 0.32}], "capture_of_a_carrier": {"check_of_the_relaxation_energy": {"method": "r²SCAN in VASP, on its own structures, corrected for each cell's size", "in_the_first_supercell_at_one_k_point_eV": 0.1, "in_162_atoms_with_four_k_points_eV": 0.08}, "charge_before": -1, "captures": "electron", "zero_phonon_line_eV": 0.32, "relaxation_energy_eV": 0.14, "mean_phonon_energy_meV": 52, "huang_rhys_factor": 2.8, "classical_barrier_to_nonradiative_capture_eV": 0.05, "emission_peak_if_radiative_eV": null, "emission_width_at_300_K_eV": null}}}, "DD-RSH-CAM": {"method": {"name": "DD-RSH-CAM supercell at one k-point, with the atoms relaxed from where r²SCAN left them after a search in PBEsol, and corrected for its size, with r²SCAN's changes of energy in a larger supercell of 162 atoms at four k-points", "program": "Our DFT code, after the semilocal runs in VASP 6.6.1, with our own scripts for the search, the relaxations and the size correction", "known_error": "As it's run here, against 9 measured levels of interstitials (all in Si or Ge), this method was 0.23 eV off on average, or 20% of the gap (54% at worst), and mostly too high, where guessing mid-gap is 26% off. Any that it didn't find in the gap (2) count as at its edge. That missed our pass mark, since it lacked over a fifth of the levels. It gave no value for 1 more. For impurities of all sorts it missed our pass mark in Ge, since it lacked over a fifth of the levels and it often mistook the change from one guest to another: 30 levels were 23% of the gap off on average, and mostly too high. The tests of the method as it's run here weren't blind: the calculation, and our rules for which values count, were refined after results on those cases had been seen, though nothing was fitted to them."}, "values": {"host_band_gap_eV": 0.36, "stable_charges": [0, -1], "transition_levels": [{"charges": "0/-1", "above_valence_band_eV": 0.26, "below_conduction_band_eV": 0.1, "doubt": "Its hole may be widely spread, which in so small a cell makes it too deep"}]}}}, "agreement": "The functionals r²SCAN, HSE06 and DD-RSH-CAM agree that this defect can turn negative (an acceptor level), but not on its charges: in r²SCAN and HSE06 it is stable at a charge of 0, −1 and −2; in DD-RSH-CAM at 0 and −1. A level counts here however deep it is, and needn't dope the crystal. Further charges may be stable in r²SCAN and HSE06. The one level that can be compared is (−1/−2): r²SCAN and HSE06 put it 19% and 41% of the way up their gaps, and differ by 22% of the gap. Levels that aren't settled in r²SCAN and HSE06 are left out of this comparison, and may differ more. These results aren't independent: the hybrids start from r²SCAN's structures and spins, or from each other's, and try no other charge, and r²SCAN takes HSE06's band edges.", "formation_energy_from_the_elements_in_mid_gap": {"about": "The guest comes from its element at 0 K, and any atom that it replaces returns to its own, so no compound limits their chemical potentials. The Fermi level is in the middle of HSE06's gap, and each method has its own lowest charge there. The elements have r²SCAN's structures and magnetic orders in each method, but for weak moments and moves worth under 0.05 eV, and any change that r²SCAN found in a larger supercell is added in each. Unless it's noted otherwise, the r²SCAN and rev-vdW-DF2 values are VASP's, shifted by our DFT code's difference from it on single points in r²SCAN. The HSE06 value comes from the same code and supercells as its levels, with no dispersion forces. The rev-vdW-DF2 value comes from single points in VASP on r²SCAN's structures and spins, at each charge within 0.5 eV of the lowest in r²SCAN. HSE06's and rev-vdW-DF2's formation energies haven't been checked against measurements. HSE06's value rests on elemental Fe, and a hybrid is poorly suited to a magnetic metal.", "r²SCAN": {"program": "VASP, shifted towards our DFT code", "charge": -2, "energy_eV": 3.42}, "HSE06": {"program": "our DFT code", "charge": -2, "energy_eV": 3.84, "by_charge_with_fermi_level_at_valence_band_top_eV": {"−1": 4.16, "−2": 4.38}}, "rev-vdW-DF2": {"program": "VASP, shifted towards our DFT code", "charge": -2, "energy_eV": 2.79}, "agreement": {"on_the_sign": "they agree", "spread_eV": 1.05, "spread_as_percent_of_the_mean_size": 31}}, "explaining_quantities": {"about": "These are for the first supercell, and the charges that came out stable, except those whose energy is only an estimate. Each functional relaxes from the last one's structure, and stops once it's predicted to gain under 8 meV more (16 in r²SCAN, after its first step), so distances may be a few hundredths of an Å off its own minimum, or still the last one's. One k-point can split bonds that should be equal, by as much as 6% for a soft centre in a narrow gap, and so a splitting of that size doesn't show a real distortion. A guest's move off its site may be false too. Orbitals are Kohn–Sham ones at the supercell's one k-point, which misses the band edges, and count from that functional's own valence-band top with no correction for the cell's charge, so they aren't transition levels. The nearest atoms needn't all be bonded.", "host_band_edges_on_r²SCAN's_structure_with_the_mean_potentials_aligned": {"r²SCAN": {"valence_band_top_eV": 0.0, "conduction_band_bottom_eV": 0.16}, "HSE06": {"valence_band_top_eV": -0.21, "conduction_band_bottom_eV": 0.32}}, "host_static_permittivity_in_r²SCAN_principal_values": [47.0, 55.0, 55.0], "r²SCAN": {"moments_and_shares": "within VASP's atomic spheres", "by_charge": {"-1": {"nearest_atoms_Å": {"Si": [2.03, 2.03, 2.04, 2.04]}, "largest_move_of_a_host_atom_Å": 0.36, "the_cell's_moment_μB": 1, "moment_on_the_guest_μB": 0.7, "highest_filled_orbital": {"eV": -0.31, "percent_on_the_guest": 2}, "lowest_empty_orbital": {"eV": -0.05, "percent_on_the_guest": 42}}, "-2": {"no_atom_moved_in_this_functional": true, "nearest_atoms_Å": {"Si": [2.02, 2.02, 2.02, 2.02]}, "largest_move_of_a_host_atom_Å": 0.33, "the_cell's_moment_μB": 0, "highest_filled_orbital": {"eV": -0.3, "percent_on_the_guest": 10}, "lowest_empty_orbital": {"eV": 0.58, "percent_on_the_guest": 1}}}}, "HSE06": {"moments_and_shares": "Hirshfeld's and Voronoi's, in our DFT code", "by_charge": {"-1": {"nearest_atoms_Å": {"Si": [2.03, 2.03, 2.04, 2.04]}, "largest_move_of_a_host_atom_Å": 0.36, "the_cell's_moment_μB": 1, "moment_on_the_guest_μB": 0.94, "highest_filled_orbital": {"eV": -0.34, "percent_on_the_guest": 1}, "lowest_empty_orbital": {"eV": 0.73, "percent_on_the_guest": 24}}, "-2": {"nearest_atoms_Å": {"Si": [2.0, 2.0, 2.0, 2.01]}, "largest_move_of_a_host_atom_Å": 0.32, "the_cell's_moment_μB": 0, "highest_filled_orbital": {"eV": -0.35, "percent_on_the_guest": 1}, "lowest_empty_orbital": {"eV": 0.96, "percent_on_the_guest": 1}}}}, "DD-RSH-CAM": {"moments_and_shares": "Hirshfeld's and Voronoi's, in our DFT code", "by_charge": {"0": {"nearest_atoms_Å": {"Si": [2.07, 2.07, 2.08, 2.08]}, "largest_move_of_a_host_atom_Å": 0.4, "the_cell's_moment_μB": 2, "moment_on_the_guest_μB": 2.03, "highest_filled_orbital": {"eV": -0.35, "percent_on_the_guest": 1}, "lowest_empty_orbital": {"eV": 0.49, "percent_on_the_guest": 15}}, "-1": {"nearest_atoms_Å": {"Si": [2.04, 2.04, 2.05, 2.05]}, "largest_move_of_a_host_atom_Å": 0.37, "the_cell's_moment_μB": 1, "moment_on_the_guest_μB": 1.49, "highest_filled_orbital": {"eV": -0.34, "percent_on_the_guest": 2}, "lowest_empty_orbital": {"eV": 0.68, "percent_on_the_guest": 8}}}}}, "structure": {"host": {"relaxed_in": "r²SCAN", "relaxed_by": "our DFT code", "cell": {"a": 4.584, "c": 6.577}, "sites": [["Mo", "3c", 0.5, 0, 0], ["Si", "6i", 0.1639, 0.3278, 0]], "starting_structure": "a calculated one from the Materials Project"}, "defect_in_r²SCAN": {"supercell_vectors_Å": [[0.0, -7.94, -6.577], [0.0, -7.94, 6.577], [-9.168, 0.0, -6.577]], "the_16_nearest_atoms_from_the_guest_by_charge_Å": {"-1": [["Si", -1.41, 0.67, 1.3], ["Si", 1.42, -0.66, 1.3], ["Si", 0.13, 1.54, -1.34], ["Si", -0.13, -1.54, -1.34], ["Mo", -1.21, -2.02, 1.12], ["Mo", 1.21, 2.02, 1.12], ["Mo", -2.35, -0.05, -1.17], ["Mo", 2.36, 0.05, -1.17], ["Si", -1.12, -0.68, 3.31], ["Si", 1.12, 0.68, 3.31], ["Si", -1.15, -0.63, -3.35], ["Si", 1.15, 0.63, -3.35], ["Si", -1.14, 3.29, 1.07], ["Si", 1.14, -3.29, 1.07], ["Si", -2.29, 2.64, -1.11], ["Si", 2.3, -2.64, -1.11]], "-2": [["Si", -1.4, 0.67, 1.29], ["Si", 1.4, -0.67, 1.29], ["Si", 0.12, 1.54, -1.31], ["Si", -0.12, -1.54, -1.3], ["Mo", -2.35, -0.07, -1.16], ["Mo", 2.35, 0.07, -1.16], ["Mo", 1.23, 2.01, 1.15], ["Mo", -1.23, -2.01, 1.15], ["Si", 1.11, 0.67, 3.31], ["Si", -1.12, -0.68, 3.31], ["Si", 1.13, 0.63, -3.33], ["Si", -1.14, -0.64, -3.33], ["Si", -1.14, 3.28, 1.08], ["Si", 1.13, -3.28, 1.08], ["Si", -2.29, 2.63, -1.09], ["Si", 2.29, -2.64, -1.09]]}}}, "notes": {"on all the methods": ["Charges from +4 to −2 were calculated, in a supercell of 72 atoms whose images lie 10.3 Å apart. There, at one mean-value k-point, away from Γ, VASP relaxed 74 defect structures with PBEsol, and then, with r²SCAN, the best at each charge that the defect held. A relaxation stops, often at its first step in the second functional, once it is predicted to gain under 4 meV more in the first or 8 meV in the second (16 after its first step), and that gain is counted. One that runs out of steps may have up to 50 meV left. The size correction (after Kumagai and Oba) uses a static permittivity of 47 to 55 by axis. That permittivity may not be converged. Of the structures in PBEsol, 36 began from random places, at charges of 0, −1 and −2, and ten of these came to no usable end. Where PBEsol left other forms near the best there, the lowest few were relaxed in r²SCAN too. Last, three in PBEsol began from the best structure of a nearby charge. That stage found no clearly lower state that is counted.", "Only its likeliest places and some random ones were calculated, so a lower one may have been missed.", "A guest that takes a host atom's site, and leaves that atom between the others, can count as this defect too, but the search often misses such forms. The values aren't compared with those of the two as separate defects, which may cost less.", "Only the nearest neighbours are listed, so longer bonds may be left out.", "Every value leaves out spin–orbit coupling, which in r²SCAN hardly changes the host's gap.", "The host was relaxed with its symmetry kept. On a coarser k-mesh that both codes took, VASP's gap with the supercell's PAW files differs from our DFT code's in HSE06 by +0.002 eV (+0.4%), and in DD-RSH-CAM by −0.005 eV (−1.4%).", "DD-RSH-CAM's share of exact exchange comes from the electronic permittivity in r²SCAN, and wasn't made self-consistent. Fitted to the screening in the random-phase approximation on r²SCAN's bands, its inverse range is 1.50 Å⁻¹.", "The search can still miss a lower structure. In 91 settled defects of a random sample, twelve further random starting structures at each charge that they held lowered the least energy at some Fermi level by over 0.1 eV in 11, in r²SCAN's first supercell. The median of those falls was 0.4 eV (17% of the gap), and the largest 1.9 eV. Counting unstable charges too, 27 of 424 states fell by over 0.1 eV. This record's values include no such further random structures.", "To scale any error here, 0.1 eV is 19% of this crystal's gap in HSE06. The tests and other runs of ours that the methods' notes cite mostly used earlier builds of the programs."], "on r²SCAN": ["Aligned by the mean electrostatic potential, HSE06's valence-band top lies 0.21 eV below r²SCAN's, and its conduction-band bottom 0.16 eV above r²SCAN's, whose gap is 0.16 eV with the supercell's settings. Unless it is said below, a deep level stays put while those edges move, so its depth changes by that edge's shift.", "With r²SCAN, VASP also relaxed the states that are stable or nearly so in a larger supercell, of 162 atoms whose images lie 13.2 Å apart, and corrected them likewise. That changed their energies by −0.02 eV at −1 and 0.00 eV at −2. In that cell they and the perfect crystal were last relaxed with four k-points in place of one, which by itself changed their energies by up to 0.03 eV. The results include those changes, while the structures are the first cell's. Any other charge takes the change of the nearest one that was repeated. Counting from the valence-band top, the first cell alone gave (0/−1) not settled; (−1/−2) at 0.09 eV.", "The level (0/−1) isn't given: a further hole may well be held like the one before it, but this method can't show how deeply. It isn't known whether the defect can turn positive.", "At a charge of −1, with one unpaired electron and 62% of the atoms' spin on one Fe, it has 4 Si at 2.03 Å. At a charge of −2, it has 4 Si at 2.02 Å.", "From its element at 0 K, whatever else that would form, it costs 0.13 eV less.", "Where Fe has a partly filled d or f shell, its levels are less sure, since r²SCAN misplaces such a shell.", "These further numbers aren't settled. By r²SCAN's own states, at +2, +1, 0, −1 and −2, (0/−1) lies 0.47 eV inside the valence band.", "These numbers aren't settled, and are only for information. With the Fermi level at the valence-band top, the formation energy came out at 3.98 eV or less at a charge of 0. A bound isn't a run's energy, but that of the next charge with a weakly bound carrier added.", "With the Fermi level at the valence-band top, the formation energy is 5.55 eV at a charge of +2 and 4.89 eV at +1. By these runs those charges are never stable, and in a larger cell the defect may not keep them.", "The chemical potentials rest on energies at 0 K in r²SCAN, by our DFT code, of the elements, the host and any competing phases, each relaxed within its symmetry and searched for lower magnetic states in small cells. Those phases were picked from lists of known and predicted crystals by earlier calculations and learned potentials' estimates, so one may have been missed. Unmeasured cells that seem to be only the host with a little of the guest weren't counted."], "on HSE06": ["Our DFT code then relaxed the perfect cell and seven of the defect's structures in HSE06, on the same lattice. The perfect cell's atoms hardly moved. The valence-band top and the gap of 0.54 eV are HSE06's by our DFT code for the crystal's own cell, whose atoms were relaxed likewise, but on a k-mesh and with its symmetry kept. That hardly changed the gap.", "At each structure's end our DFT code searched for a lower electronic state, with the net spin free. The atoms were held in that search, so it can miss a state that is lower only once they have moved. At a charge of +2 it found a state 0.32 eV lower, with a net moment of 2.0 μB, which isn't counted, since a carrier is in a band or a wide orbital there, which gains too much by exchange with itself in so small a cell.", "At a charge of 0 the defect was also relaxed from the structure and spin that it has in DD-RSH-CAM, which gave no clearly lower state that it holds tightly.", "With r²SCAN, VASP also relaxed the states that are stable or nearly so in a larger supercell, of 162 atoms whose images lie 13.2 Å apart, and corrected them likewise. That changed their energies by −0.02 eV at −1 and 0.00 eV at −2. In that cell they and the perfect crystal were last relaxed with four k-points in place of one, which by itself changed their energies by up to 0.03 eV. HSE06 wasn't run in that cell, and its energies at those charges are given the same changes. Any other charge takes the change of the nearest one that was repeated.", "As the Fermi level rises through the gap, the defect's charge goes from 0 to −1, then −2. (0/−1) isn't settled: at a charge of 0, a further hole may well be held like the one before it, but this method can't show by how much. (−1/−2) lies 0.22 eV above the valence-band top and 0.32 eV below the conduction-band bottom. It isn't known whether the defect can turn positive.", "Counting from the valence-band top, the study from r²SCAN's energies, in the same gap, has (0/−1) not settled; (−1/−2) at 0.11 eV.", "At a charge of −1, with one unpaired electron and 82% of the atoms' spin on one Fe, it has 4 Si at 2.03 Å. At a charge of −2, it has 4 Si at 2.00 Å.", "The defect's own relaxation in HSE06 gained 0.03 eV at +2, 0.05 eV at +1, 0.05 eV at 0, 0.02 eV at −1 and 0.03 eV at −2.", "At a charge of −1 the defect can capture an electron from the conduction-band bottom, which frees 0.32 eV. The atoms then move, by 0.8 amu^½ Å in mass-weighted distance, and give 0.14 eV to phonons, so the emission peaks at 0.18 eV. Of that relaxation, 0.04 eV is the correction for the cell's size, mostly for the ions' polarisation beyond it. The motion and its forces are only those within the cell. By the forces that set off that motion, the phonons' mean energy is 52 meV, and so the Huang–Rhys factor is 2.8. That makes the band 0.20 eV wide at half its height in the cold, and 0.23 eV at 300 K. The two states' parabolas cross 0.05 eV up, which is the classical barrier to capture without light. Any error in HSE06's gap passes into these energies. Stiff modes rule the phonons' mean energy, so the Huang–Rhys factor is a lower bound. This isn't the light of a transition within Fe's own d or f shells, which wasn't calculated. By these energies so much of what the capture frees goes to phonons that it would hardly give light, so its peak and width are only for information. This hybrid's light, as it's calculated here, wasn't checked against measurement.", "Where Fe has a partly filled d or f shell, its levels are less sure, since its starting structures and spins come from semilocal functionals, and a hybrid too can misplace such a shell.", "These further numbers aren't settled. By HSE06's own states, at +2, +1, 0, −1 and −2, (0/−1) lies 0.45 eV inside the valence band."], "on DD-RSH-CAM": ["Our DFT code then relaxed the perfect cell and six of the defect's structures in DD-RSH-CAM, on the same lattice. The perfect cell's atoms hardly moved. The valence-band top and the gap of 0.36 eV are DD-RSH-CAM's by our DFT code for the crystal's own cell, whose atoms were relaxed likewise, but on a k-mesh and with its symmetry kept. That hardly changed the gap. DD-RSH-CAM's share of exact exchange falls from 100% at short range to 4% at long range, which is the inverse of the crystal's electronic permittivity, and is half way between at 0.3 Å. Where a band edge is made of d levels whose shell isn't full, DD-RSH-CAM's gap can be far too wide: by 1 to 3 eV in the monoxides from MnO to NiO (Liu et al., 2020, J. Phys.: Condens. Matter 32, 015502). In our tests it is 0.7 eV too wide in TiO₂, whose shell is empty, and in LiCoO₂, whose cobalt has no moment, it is 6.5 eV where HSE06 gives 4.2.", "A carrier that is widely spread in r²SCAN isn't shown to be localised in the hybrid. In so small a cell such a hole's exchange with itself and the size correction tend to make its level too deep, and it may really be shallow.", "At each structure's end our DFT code searched for a lower electronic state, with the net spin free. The atoms were held in that search, so it can miss a state that is lower only once they have moved. At a charge of +1 the state that counts is that search's, with three unpaired electrons, and lies 0.08 eV below the state with one unpaired electron from which the search began, which is part of its gain on relaxing. At a charge of 0 the state that counts is that search's, with two unpaired electrons, and lies 1.22 eV below the state with no net spin from which the search began, which is part of its gain on relaxing.", "With r²SCAN, VASP also relaxed the states that are stable or nearly so in a larger supercell, of 162 atoms whose images lie 13.2 Å apart, and corrected them likewise. That changed their energies by −0.02 eV at −1 and 0.00 eV at −2. In that cell they and the perfect crystal were last relaxed with four k-points in place of one, which by itself changed their energies by up to 0.03 eV. DD-RSH-CAM wasn't run in that cell, and its energies at those charges are given the same changes. Any other charge takes the change of the nearest one that was repeated.", "As the Fermi level rises through the gap, the defect's charge goes from 0 to −1. (0/−1) lies 0.26 eV above the valence-band top and 0.10 eV below the conduction-band bottom. No positive state was found to be stable in the gap (though the crossing (+1/0) lies only 0.45 eV inside the valence band).", "Counting from the valence-band top, the study from r²SCAN's energies, in HSE06's gap of 0.5 eV, has (0/−1) not settled; (−1/−2) at 0.11 eV. That puts (−1/−2) 0.43 eV below HSE06's conduction-band bottom.", "At a charge of 0, with two unpaired electrons and 87% of the atoms' spin on one Fe, it has 4 Si at 2.08 Å. At a charge of −1, with one unpaired electron and 75% of the atoms' spin on one Fe, it has 4 Si at 2.05 Å.", "In DD-RSH-CAM some of the charge is in a band at a charge of +2, so that state is left out.", "The defect's own relaxation in DD-RSH-CAM gained 0.27 eV at +1, 1.27 eV at 0, 0.03 eV at −1 and 0.02 eV at −2.", "Where Fe has a partly filled d or f shell, its levels are less sure, since its starting structures and spins come from semilocal functionals, and a hybrid too can misplace such a shell.", "The level (0/−1) lies so near the conduction-band bottom that the charge −1 may not be stable."]}, "run_times": ["HSE06 single point, with a search for lower states, in our DFT code, 2 runs (72 to 73 atoms): 271 to 639 s each on 8 vCPUs (Intel Xeon).", "HSE06 relaxation, with a search for lower states, in our DFT code, 8 runs (72 to 73 atoms): 223 to 2,165 s each on 8 vCPUs (AMD EPYC, Intel Xeon).", "HSE06 band edges of the host in our DFT code, 2 runs (9 atoms): 9 to 14 s each on 16 vCPUs (AMD EPYC, Intel Xeon).", "HSE06 relaxation of the host's own cell in our DFT code (9 atoms): 14 s on 8 vCPUs (AMD EPYC).", "DD-RSH-CAM single point, with a search for lower states, in our DFT code (72 atoms): 326 s on 8 vCPUs (AMD EPYC).", "DD-RSH-CAM relaxation, with a search for lower states, in our DFT code, 7 runs (72 to 73 atoms): 117 to 3,139 s each on 8 vCPUs (AMD EPYC, Intel Xeon).", "DD-RSH-CAM band edges of the host in our DFT code, 2 runs (9 atoms): 12 to 18 s each on 16 vCPUs (AMD EPYC, Intel Xeon).", "DD-RSH-CAM relaxation of the host's own cell in our DFT code (9 atoms): 30 s on 8 vCPUs (Intel Xeon).", "HSE06 single point of a reference in our DFT code (1 atoms): 43 s on 8 vCPUs (AMD EPYC).", "r²SCAN single point, with a search for lower states, in our DFT code, 3 runs (72 to 73 atoms): 38 to 317 s each on 8 vCPUs (AMD EPYC, Intel Xeon).", "r²SCAN single point of a reference in our DFT code (1 atoms): 4 s on 8 vCPUs (AMD EPYC)."]}